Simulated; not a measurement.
{"formula": "Rb3Ag2HgCl9", "space_group": "P-3m1", "property": "band gap", "method": {"name": "HSE06, without phonons or spin–orbit coupling, but for the values that name the coupling", "program": "dft", "known_error": "In our tests HSE06 closed several narrow gaps, of up to 0.3 eV, and an optical one of 0.75 eV. A zero can also be false where the real crystal has a lower symmetry."}, "notes": ["The calculation keeps the crystal's symmetry, so it could miss a gap that needs orbitals or charges to order, or atoms to pair.", "The remaining notes are on the crystal's structure and ground state.", "By the formula's charges, there are holes on its Ag, its Hg or its anions, which r²SCAN+rVV10 may spread too far. So the real crystal may have moments or a gap, as most other salts with such holes do in our calculations."], "values": {"band_gap_eV": 0.0, "band_gap_with_spin_orbit_eV": 0.0}, "structure": {"cell": {"a": 7.226, "c": 8.854}, "sites": [["Rb", "1a", 0, 0, 0], ["Rb", "2d", "1/3", "2/3", 0.3318], ["Ag", "2d", "1/3", "2/3", 0.8396], ["Hg", "1b", 0, 0, 0.5], ["Cl", "3e", 0.5, 0, 0], ["Cl", "6i", 0.1686, 0.8314, 0.6705]], "relaxed_in": "r²SCAN+rVV10", "starting_structure": "a calculated one from the Alexandria database"}, "ground_state": {"method": "r²SCAN+rVV10", "program": "dft", "energy_above_hull_meV_per_atom": 20, "band_gap_eV": 0.0, "band_gap_with_spin_orbit_eV": 0.0, "magnetic_order": "none"}, "notes_on_the_results": {"notes": ["When HSE06 is made self-consistent with spin–orbit coupling, there is still no gap.", "The remaining notes are on the crystal's structure and ground state.", "The ground state's Fermi level lies about 0.6 eV below a gap of about 1.1 eV, with 2 holes between them for every 15 atoms."]}, "run_times": {"this_property": ["HSE06 single point with band energies (15 atoms, 36 k-points, bands at 4 k-points): 21 s on 16 vCPUs (AMD EPYC).", "HSE06 single point (15 atoms, 36 k-points): 41 s on 16 vCPUs (Intel Xeon).", "r²SCAN+SOC single point with band energies (15 atoms, 100 k-points, with a search for the band edges over many further k-points): 30 s on 16 vCPUs (Intel Xeon).", "HSE06+SOC single point with band energies (15 atoms, 36 k-points, bands at 2 k-points): 4.6 min on 32 vCPUs (Intel Xeon).", "r²SCAN single point (15 atoms, 36 k-points): 7 s on 4 vCPUs (Intel Xeon).", "r²SCAN single point (15 atoms, 288 k-points): 14 s on 16 vCPUs (Intel Xeon).", "r²SCAN single point with band energies (15 atoms, 144 k-points, bands at 74 k-points): 24 s on 16 vCPUs (Intel Xeon).", "Together these used 3.0 vCPU-hours."]}}